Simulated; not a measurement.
{"formula": "La3RhO6", "space_group": "R-3", "property": "elastic stiffness", "method": {"name": "r²SCAN, from the stresses under strains of about 1% with the atoms relaxed, at 0 K", "program": "dft", "known_error": "In our tests of r²SCAN on semiconductors and insulators without moments, the bulk modulus was typically 6% from the measured one (167 crystals), and the shear modulus 4%, mostly too high (57)."}, "notes": ["The constants are the independent ones, in Voigt's notation, with x along a and y in the plane of a and b.", "The first three moduli are a polycrystal's, as Hill's means of Reuss's and Voigt's bounds, and they give the sound speeds and the Debye temperature. The hydrostatic bulk modulus is a single crystal's, in the limit of zero pressure. The minimum conductivity is Cahill's estimate of what vibrations alone would carry in the same solid fully disordered, at high temperature, and isn't the crystal's.", "An elastically stable crystal can still have unstable vibrations.", "The remaining notes are on the crystal's structure and ground state.", "In our tests on compounds of Rh, Ir, Pd, Pt or Au with oxygen or a halogen, the gap in r²SCAN was typically 30 to 50% narrower than HSE06's, which may itself be too wide."], "structure": {"cell": {"a": 10.173, "c": 10.376}, "sites": [["La", "18f", 0.0477, 0.2686, 0.1805], ["Rh", "3a", 0, 0, 0], ["Rh", "3b", 0, 0, 0.5], ["O", "18f", 0.0308, 0.194, 0.904], ["O", "18f", 0.0394, 0.1989, 0.3992]], "relaxed_in": "r²SCAN", "starting_structure": "a calculated one from the Alexandria database"}, "values": {"bulk_modulus_GPa": 126, "shear_modulus_GPa": 45.2, "young_modulus_GPa": 121, "poisson_ratio": 0.34, "elastically_stable": true, "elastic_constants_GPa": {"C11": 225, "C12": 115, "C13": 93.4, "C33": 134, "C44": 41.3, "C14": 2.9, "C15": 5.5}, "density_g_per_cm3": 6.6, "hydrostatic_bulk_modulus_GPa": 120, "bulk_modulus_bounds_GPa": [120, 132], "shear_modulus_bounds_GPa": [43.9, 46.5], "universal_anisotropy_index": 0.41, "bulk_over_shear_modulus": 2.79, "young_moduli_along_x_y_z_GPa": [144, 144, 82.7], "linear_compressibilities_along_x_y_z_per_TPa": [1.44, 1.44, 5.45], "longitudinal_sound_speed_km_per_s": 5.31, "transverse_sound_speed_km_per_s": 2.62, "mean_sound_speed_km_per_s": 2.94, "debye_temperature_K": 351, "minimum_lattice_thermal_conductivity_W_per_m_K": 0.94}, "ground_state": {"method": "r²SCAN", "program": "dft", "energy_above_hull_meV_per_atom": 61, "magnetic_order": "none"}, "run_times": {"this_property": ["r²SCAN relaxation in a fixed cell for the elastic constants, 4 runs (20 atoms, 81 k-points): from 29 s (4 steps) to 3.5 min (5 steps) on 4 vCPUs, summing to 6.2 min.", "r²SCAN relaxation in a fixed cell for the elastic constants (20 atoms, 81 k-points, 4 steps): 23 s on 16 vCPUs (AMD EPYC).", "Together these used 31 vCPU-minutes."]}}